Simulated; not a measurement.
{"material": "amorphous SiO₂/largely crystalline HfO₂ with an oxide layer of 75% Dy and 25% Lu", "family": "dipole layers between amorphous silica and largely crystalline hafnia", "design": {"dopant": "Dy", "codopant": "Lu", "share": 25}, "added_cations_1e14_per_cm2": {"Dy": 5.44, "Lu": 1.81}, "method": "Learned potentials made this structure. NEP89 quenched the two films, and PET-MAD relaxed them, and then, with every mass set to 25 u, melted the middle of the stack at 5000 K, held it at 3200 K for 4.5 ps, cooled it to 1400 K in 9 ps and then to 100 K, and relaxed it. r²SCAN in our DFT code at 500 eV (PAW, Γ point, dipole correction) then relaxed it for up to 12 steps, towards 0.12 eV/Å. Atoms tagged 0 stayed where the potentials put them, and those tagged 2 moved as one body. The undoped stacks' and crystalline oxides' values were calculated beforehand in our DFT code, with the same PAW files. A threshold shift is the vacuum step of a blank, which is the same stack with a layer of HfO₂, less this stack's. The learned potential is poor for open 4f shells, so it melted Y in place of Dy, and only the DFT relaxation tells the two apart. There Dy is trivalent, with its 4f electrons held in the core, so their levels are left out of the gap.", "check_against_measurements": "This method missed its check: for six elements, differences between mean shifts were 0.32 V off, where 0.25 was allowed and predicting no change gives 0.44. That supports a large change's direction, and not its size. The other quantities are unchecked. Measured with Dy alone, in other stacks: about −0.25 V from a 1 nm cap, of which an unknown share reached the interface (Van Elshocht et al., Journal of Vacuum Science and Technology B 27, 209, 2009). No measured shift was compared for Lu.", "limits": "There is no silicon channel, gate metal or fixed charge, and the layer was put at the interface by hand. The potentials have no explicit long-range electrostatics. PET-MAD's energies favour large dipoles more than r²SCAN's do, so it probably exaggerates differences between layers. The slab's free faces can set its gap. The melt's height is fixed by an assumed volume for each oxide, which the added thickness mostly repeats.", "note": "This is one small glass. Its step scatters from glass to glass by 0.6 to 1.2 V, depending on the layer, so only the mean of many is a prediction. A state's shares are as our DFT code divides it among the atoms, and another division would give other shares.", "caution": "Some of these results are doubtful; see the notes after them.", "zero_of_the_shifts": "The blank only adds HfO₂ to HfO₂, which should shift nothing, yet its vacuum step lies 0.26 ± 0.05 V from that of the stack with no layer, for an unknown cause. So the zero of these shifts is unsure by about that much, and those from the blank were mostly more negative than the measured ones.", "threshold_shift_of_all_cells_V": {"mean": -0.38, "standard_error": 0.07, "cells": 128, "mean_from_the_stack_with_no_layer": -0.116}, "r2SCAN": {"vacuum_step_hafnia_less_silica_eV": -1.112, "slab_gap_eV": 4.038, "highest_filled_state_shares": {"Si": 0.0, "O": 0.94, "Hf": 0.06, "Dy": 0.0, "Lu": 0.0}, "lowest_empty_state_shares": {"Si": 0.02, "O": 0.59, "Hf": 0.15, "Dy": 0.22, "Lu": 0.02}, "threshold_shift_V": -0.8, "largest_force_left_eV_per_angstrom": 0.305, "dopants": {"Dy": {"effective_coordination_number": 5.2, "oxygen_bond_angstrom": 2.256, "share_of_its_oxygens_on_Si": 0.56, "share_of_its_oxygens_on_Hf": 0.44}, "Lu": {"effective_coordination_number": 5.37, "oxygen_bond_angstrom": 2.232, "share_of_its_oxygens_on_Si": 0.67, "share_of_its_oxygens_on_Hf": 0.5}}, "Si_O_Si_bridges": 38, "oxygens_on_one_Si": 20, "O_O_bonds": 0}, "structure_from_the_learned_potentials": {"cell_angstrom": [10.5, 10.5, 29.0], "elements": "Si Si O O O O Si Si O Si Si Si O O Si O O O O O Si Si Si O Si Si O O Si Si O Si O O O O O Si Si O O O O O O O O O O O Si O Si O O O Si O O O Si O O O O O O O O Si Si O O O O O O O O Hf Hf O Hf Hf O O Hf O O Hf Hf O O O Hf O O O O O O O Hf O O Hf Hf Hf Hf O O Hf Hf O O O Hf Hf O O O O O O Hf O O Hf Hf O O O O Hf O O Hf O O O Hf O Hf O Dy O Dy Dy O O O O O O O O Lu O Dy Dy Lu O O Dy", "tags": "01010001011101111101010101100000111011110001101110110101101000011001101012222211222222211221121212121111111222211221222111212212121221111122111111111111111111111111", "positions_angstrom": [[0.085, 1.847, 6.197], [0.998, 8.094, 9.196], [5.733, 1.923, 8.86], [0.966, 4.588, 13.152], [9.48, 2.924, 5.566], [9.494, 8.159, 6.137], [8.336, 3.964, 6.193], [0.661, 7.75, 16.193], [6.788, 7.422, 5.908], [4.402, 3.834, 11.358], [6.81, 1.333, 9.903], [1.81, 10.133, 11.442], [6.843, 3.628, 5.618], [6.094, 10.371, 10.238], [4.722, 9.574, 10.597], [5.921, 4.57, 11.35], [6.581, 3.159, 13.909], [9.958, 8.77, 15.8], [8.656, 5.58, 6.089], [7.398, 6.528, 12.536], [0.212, 9.227, 6.488], [7.171, 1.957, 13.004], [4.4, 2.756, 8.465], [1.935, 9.44, 12.928], [8.275, 7.118, 6.569], [8.754, 6.964, 9.599], [8.372, 8.157, 10.658], [4.267, 8.167, 5.126], [3.259, 9.254, 5.876], [3.869, 7.798, 8.244], [1.657, 8.867, 5.765], [5.261, 3.991, 5.879], [3.265, 4.325, 14.442], [9.659, 7.797, 13.008], [8.291, 7.535, 18.078], [4.216, 2.88, 5.254], [4.934, 9.109, 12.186], [6.803, 0.693, 16.899], [6.01, 9.565, 13.351], [3.89, 3.425, 9.842], [1.594, 2.156, 5.648], [10.28, 0.24, 6.001], [2.362, 7.375, 8.672], [4.639, 8.256, 9.63], [1.15, 8.944, 10.549], [8.092, 7.309, 8.19], [8.269, 1.478, 9.195], [0.782, 0.852, 11.766], [8.614, 4.323, 12.408], [3.715, 9.208, 7.447], [7.424, 5.12, 11.604], [8.084, 5.617, 10.189], [5.203, 6.975, 5.805], [0.26, 4.123, 17.892], [8.313, 3.641, 7.774], [7.552, 9.158, 12.998], [8.248, 7.897, 12.238], [0.012, 2.103, 7.799], [10.37, 6.937, 9.433], [4.516, 6.73, 7.245], [3.172, 1.799, 5.925], [5.078, 5.465, 5.18], [3.427, 1.845, 7.536], [3.322, 4.973, 11.817], [9.94, 3.328, 10.015], [3.462, 0.288, 5.369], [4.916, 3.97, 7.492], [4.276, 2.588, 12.344], [6.955, 2.039, 11.372], [9.313, 2.744, 8.667], [2.563, 5.174, 13.237], [0.502, 9.185, 8.107], [0.634, 6.247, 15.562], [4.391, 4.222, 22.061], [1.914, 2.467, 23.819], [4.724, 5.972, 23.873], [9.973, 2.465, 23.874], [1.915, 5.969, 23.82], [5.792, 2.402, 20.05], [9.503, 5.87, 18.508], [3.281, 9.469, 22.346], [7.163, 9.47, 23.818], [5.868, 7.718, 23.448], [0.617, 4.214, 23.449], [4.391, 0.72, 22.062], [1.863, 7.72, 21.86], [0.616, 7.715, 23.447], [3.176, 7.71, 18.332], [2.783, 2.366, 16.126], [0.619, 0.715, 23.449], [8.532, 9.468, 22.346], [2.849, 4.828, 17.957], [3.502, 0.118, 14.848], [9.643, 0.716, 22.061], [4.54, 5.991, 18.215], [7.114, 7.715, 21.86], [0.507, 0.922, 15.057], [1.914, 9.467, 23.819], [0.283, 0.913, 17.948], [7.165, 5.97, 23.82], [8.217, 4.178, 18.126], [0.5, 5.931, 19.826], [6.742, 4.106, 19.727], [7.39, 9.891, 16.171], [5.806, 6.028, 19.838], [1.699, 7.659, 19.72], [1.873, 4.198, 19.717], [3.28, 5.971, 22.346], [5.866, 0.718, 23.448], [4.723, 9.468, 23.873], [7.161, 2.467, 23.818], [3.245, 8.608, 14.16], [2.064, 0.58, 16.188], [9.974, 5.966, 23.871], [1.863, 4.218, 21.863], [5.38, 6.052, 16.34], [8.53, 2.465, 22.347], [8.531, 5.966, 22.346], [4.721, 2.472, 23.874], [3.0, 9.476, 20.279], [2.916, 2.468, 20.15], [5.698, 7.955, 18.081], [9.641, 4.214, 22.062], [5.677, 0.294, 18.024], [3.281, 2.47, 22.346], [7.113, 0.717, 21.862], [8.264, 9.507, 20.009], [5.866, 4.219, 23.45], [9.596, 2.513, 18.57], [7.111, 4.22, 21.863], [8.336, 5.972, 20.156], [1.864, 0.72, 21.861], [9.642, 7.717, 22.059], [6.974, 7.766, 19.749], [0.473, 2.51, 19.966], [3.031, 5.914, 20.247], [6.793, 0.764, 19.829], [5.574, 4.209, 18.088], [4.392, 7.72, 22.059], [9.973, 9.466, 23.873], [1.666, 0.744, 19.703], [8.32, 2.452, 20.177], [4.305, 9.393, 18.72], [8.045, 1.068, 18.005], [6.89, 7.678, 16.159], [5.386, 8.647, 14.539], [10.024, 10.177, 13.792], [4.432, 2.204, 14.447], [0.436, 7.512, 17.821], [8.758, 1.545, 13.167], [2.834, 0.197, 18.072], [5.709, 9.458, 20.186], [6.137, 0.676, 13.51], [6.258, 1.98, 16.13], [2.726, 6.762, 13.619], [8.118, 5.845, 15.54], [9.516, 9.51, 18.151], [3.292, 10.377, 10.727], [9.592, 5.8, 13.942], [1.867, 4.302, 16.184], [10.264, 2.844, 11.956], [2.033, 8.603, 15.801], [0.56, 9.404, 19.658], [6.694, 4.244, 16.179]]}, "structure_after_r2SCAN": {"cell_angstrom": [10.5, 10.5, 29.0], "elements": "Si Si O O O O Si Si O Si Si Si O O Si O O O O O Si Si Si O Si Si O O Si Si O Si O O O O O Si Si O O O O O O O O O O O Si O Si O O O Si O O O Si O O O O O O O O Si Si O O O O O O O O Hf Hf O Hf Hf O O Hf O O Hf Hf O O O Hf O O O O O O O Hf O O Hf Hf Hf Hf O O Hf Hf O O O Hf Hf O O O O O O Hf O O Hf Hf O O O O Hf O O Hf O O O Hf O Hf O Dy O Dy Dy O O O O O O O O Lu O Dy Dy Lu O O Dy", "tags": "01010001011101111101010101100000111011110001101110110101101000011001101012222211222222211221121212121111111222211221222111212212121221111122111111111111111111111111", "positions_angstrom": [[0.085, 1.847, 6.197], [1.003, 8.088, 9.182], [5.733, 1.923, 8.86], [1.107, 4.514, 12.996], [9.48, 2.924, 5.566], [9.494, 8.159, 6.137], [8.336, 3.964, 6.193], [1.0, 7.573, 16.085], [6.788, 7.422, 5.908], [4.492, 3.84, 11.261], [6.837, 1.303, 9.859], [1.884, 10.131, 11.354], [6.843, 3.628, 5.618], [6.147, 10.33, 10.184], [4.775, 9.541, 10.543], [6.025, 4.519, 11.285], [6.581, 3.099, 13.832], [10.249, 8.562, 15.83], [8.656, 5.58, 6.089], [7.48, 6.511, 12.477], [0.212, 9.227, 6.488], [7.241, 1.902, 12.956], [4.4, 2.756, 8.465], [2.112, 9.406, 12.795], [8.275, 7.118, 6.569], [8.812, 6.922, 9.554], [8.488, 8.124, 10.611], [4.267, 8.167, 5.126], [3.259, 9.254, 5.876], [3.869, 7.798, 8.244], [1.657, 8.867, 5.765], [5.261, 3.991, 5.879], [3.41, 4.241, 14.243], [9.676, 7.832, 13.047], [8.704, 7.279, 17.883], [4.216, 2.88, 5.254], [4.974, 9.095, 12.156], [7.41, 0.444, 16.64], [6.09, 9.528, 13.302], [3.882, 3.47, 9.789], [1.594, 2.156, 5.648], [10.28, 0.24, 6.001], [2.362, 7.375, 8.672], [4.69, 8.202, 9.611], [1.145, 8.929, 10.533], [8.092, 7.309, 8.19], [8.283, 1.46, 9.142], [0.982, 0.935, 11.58], [8.694, 4.296, 12.391], [3.715, 9.208, 7.447], [7.517, 5.083, 11.568], [8.16, 5.577, 10.153], [5.203, 6.975, 5.805], [0.636, 3.879, 17.67], [8.313, 3.641, 7.774], [7.596, 9.176, 12.82], [8.319, 7.883, 12.176], [0.012, 2.103, 7.799], [10.418, 6.882, 9.372], [4.516, 6.73, 7.245], [3.172, 1.799, 5.925], [5.078, 5.465, 5.18], [3.427, 1.845, 7.536], [3.47, 5.022, 11.7], [9.94, 3.335, 10.003], [3.462, 0.288, 5.369], [4.916, 3.97, 7.492], [4.326, 2.542, 12.17], [7.03, 1.983, 11.335], [9.313, 2.744, 8.667], [2.675, 5.135, 13.095], [0.502, 9.185, 8.107], [0.874, 6.095, 15.434], [4.921, 3.942, 21.836], [2.445, 2.187, 23.593], [5.254, 5.692, 23.647], [10.503, 2.185, 23.648], [2.445, 5.69, 23.594], [6.284, 2.066, 19.756], [9.943, 5.608, 18.319], [3.811, 9.189, 22.12], [7.694, 9.191, 23.592], [6.399, 7.438, 23.222], [1.147, 3.934, 23.223], [4.921, 0.44, 21.836], [2.393, 7.44, 21.635], [1.146, 7.436, 23.222], [3.622, 7.477, 18.1], [2.933, 2.233, 15.952], [1.149, 0.435, 23.223], [9.062, 9.188, 22.12], [3.27, 4.585, 17.761], [3.673, 0.033, 14.653], [10.173, 0.436, 21.835], [4.974, 5.733, 18.056], [7.644, 7.436, 21.635], [0.611, 0.751, 15.034], [2.445, 9.187, 23.593], [0.791, 0.604, 17.806], [7.695, 5.691, 23.595], [8.642, 3.915, 17.94], [0.996, 5.638, 19.611], [7.197, 3.808, 19.499], [7.902, 9.789, 15.615], [6.298, 5.747, 19.65], [2.194, 7.376, 19.523], [2.351, 3.927, 19.512], [3.81, 5.691, 22.121], [6.396, 0.438, 23.223], [5.253, 9.188, 23.647], [7.691, 2.187, 23.592], [3.409, 8.551, 13.956], [2.258, 0.421, 16.045], [10.504, 5.686, 23.645], [2.394, 3.938, 21.637], [5.725, 5.821, 16.142], [9.06, 2.185, 22.121], [9.061, 5.686, 22.12], [5.251, 2.192, 23.648], [3.542, 9.242, 20.041], [3.425, 2.204, 19.935], [6.127, 7.654, 17.891], [10.171, 3.934, 21.836], [6.258, -0.089, 17.657], [3.811, 2.191, 22.12], [7.643, 0.438, 21.636], [8.76, 9.201, 19.878], [6.396, 3.94, 23.224], [10.059, 2.233, 18.346], [7.641, 3.94, 21.637], [8.832, 5.714, 19.958], [2.394, 0.441, 21.636], [10.172, 7.437, 21.833], [7.421, 7.478, 19.547], [0.97, 2.276, 19.709], [3.555, 5.652, 20.014], [7.3, 0.44, 19.605], [5.982, 3.958, 17.903], [4.922, 7.44, 21.834], [10.503, 9.186, 23.647], [2.206, 0.494, 19.495], [8.816, 2.148, 19.942], [4.761, 9.158, 18.435], [8.632, 0.612, 17.812], [7.193, 7.443, 15.962], [5.575, 8.549, 14.485], [9.698, 10.048, 14.128], [4.474, 2.15, 14.221], [0.879, 7.276, 17.71], [8.813, 1.504, 13.163], [3.333, 0.007, 17.825], [6.191, 9.207, 19.915], [6.201, 0.638, 13.463], [7.081, 1.856, 16.032], [2.782, 6.709, 13.502], [8.447, 5.69, 15.392], [10.038, 9.21, 18.119], [3.36, 10.34, 10.598], [9.842, 5.765, 13.768], [2.146, 4.215, 16.041], [10.356, 2.73, 11.905], [2.314, 8.476, 15.69], [1.098, 9.139, 19.546], [7.078, 4.04, 15.973]]}, "notes_on_the_results": {"known_limit": "Where our DFT code holds a lanthanide's 4f shell in the core, it uses pslibrary's PAW files with an added f projector. That projector was set by agreement with VASP, so a repeat in VASP isn't wholly independent. "}, "run_times": ["melt and quench of 2 cells with the learned potential PET-MAD, 64 runs (164 atoms): 1,991 to 6,834 s each on 4 vCPUs (AMD EPYC, Intel Xeon).", "r²SCAN relaxation in our DFT code, 128 runs (164 atoms): 151 to 884 s each on 16 vCPUs (AMD EPYC, Intel Xeon).", "HSE06 single point in our DFT code, 4 runs (164 atoms): 485 to 964 s each on 16 vCPUs (AMD EPYC, Intel Xeon)."]}